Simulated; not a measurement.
{"formula": "C10H4Br2N4S4", "space_group": "P2_1/c", "property": "spin–orbit splittings at the band edges", "method": {"name": "r²SCAN with spin–orbit coupling", "program": "dft", "known_error": "In our tests on 11 semiconductors with no atom heavier than tellurium, r²SCAN's split-off energies were typically 5% under the measured ones (in Carrier and Wei, arXiv:cond-mat/0403409), while its gaps are usually too narrow, and its spin splittings have had only one test against measurement (Sakano et al., arXiv:1205.3005)."}, "notes": ["The bands, and so the gap, were made self-consistent with spin–orbit coupling, with no atom moved.", "The crystal has an inversion, which with time reversal keeps every level twofold, so no band's spins are split.", "Coordinates of k are in the reciprocal axes of the conventional cell."], "caution": "The crystal's structure or ground state is in some doubt; see the notes after the results.", "values": {"r²SCAN_gap_without_the_coupling_eV": 1.4, "r²SCAN_gap_with_the_coupling_eV": 1.4, "valence_top_at": "zone-boundary point k = (0.5, 0, 0)", "conduction_bottom_at": "Γ", "valence_spin_splitting_meV": 0, "valence_spin_splitting_coefficient_α_eV_Å": 0, "conduction_spin_splitting_meV": 0, "conduction_spin_splitting_coefficient_α_eV_Å": 0}, "structure": {"cell": {"a": 11.271, "b": 6.08, "c": 10.937, "beta": 108.85}, "sites": [["C", "4e", 0.1168, 0.2408, 0.0097], ["C", "4e", 0.2046, 0.0795, 0.5164], ["C", "4e", 0.2771, 0.0412, 0.4388], ["C", "4e", 0.3393, 0.7449, 0.0826], ["C", "4e", 0.3552, 0.6453, 0.9768], ["H", "4e", 0.2744, 0.147, 0.3584], ["H", "4e", 0.4206, 0.7024, 0.9302], ["N", "4e", 0.0645, 0.2409, 0.1023], ["N", "4e", 0.1027, 0.1017, 0.9129], ["S", "4e", 0.0308, 0.6094, 0.3489], ["S", "4e", 0.2309, 0.615, 0.1375], ["Br", "4e", 0.4252, 0.508, 0.6695]], "relaxed_in": "r²SCAN+rVV10", "starting_structure": "a measured one from the Crystallography Open Database"}, "ground_state": {"method": "r²SCAN+rVV10", "program": "dft", "energy_above_hull_meV_per_atom": 381, "magnetic_order": "none"}, "notes_on_the_results": {"notes": ["Without the coupling, neither edge is a threefold level that lies clear of the other bands, so no split-off energy is given.", "The remaining notes are on the crystal's structure and ground state.", "In our tests on crystals of molecules, so narrow a gap in r²SCAN+rVV10 was typically 25 to 40% narrower than HSE06's, which may itself be too narrow."]}, "run_times": {"this_property": ["r²SCAN single point, 2 runs (48 atoms): 6 s (18 k-points) and 9 s (54 k-points) on 16 vCPUs (AMD EPYC).", "r²SCAN single point with band energies, 2 runs (48 atoms, 18 k-points): 6 s (bands at 11 k-points) and 12 s (bands at 47 k-points) on 16 vCPUs (AMD EPYC).", "r²SCAN+SOC single point with band energies (48 atoms, 18 k-points, with a search for the band edges over many further k-points): 26 s on 16 vCPUs (AMD EPYC).", "Together these used 16 vCPU-minutes."]}}